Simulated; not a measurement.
{"formula": "Pt2NiSn", "space_group": "I4/mmm", "property": "relaxed structure and formation energy", "method": {"name": "r²SCAN", "program": "our DFT code", "known_error": "On magnetic metals in our tests, it missed measured formation enthalpies by 0.08 eV per atom and volumes by 2% on average. Its competing phases and elements may have used any of our builds. Put on one zero, their energies agreed within 0.13 meV per atom in nine of ten, but about one magnetic run in fifty ended in another state."}, "notes": ["A learned potential took the relaxation's first steps, and DFT finished it. No distortion of lower symmetry was looked for, except any that an order of spins or orbitals brings, so the crystal may be unstable against one.", "The values with spin–orbit coupling rest on a further run, with no atom moved and the spins started along c. All the others leave it out. In our tests on six compounds, our DFT code and VASP differed by 0.01 eV per atom on average in the coupling's effect on the formation energy.", "The hull is built from a list of measured and predicted phases of these elements, in the same method. Most of those were relaxed by a learned potential and then loosely by DFT, which in a few left the potential's cell as it was.", "In our tests the cohesive energies of 22 transition metals missed by 0.4 eV per atom on average, and a compound carries its elements' errors in proportion.", "The states at the Fermi level are averaged over about 0.1 eV.", "The formation energy is relative to fcc Pt, ferromagnetic fcc Ni and grey Sn.", "r²SCAN puts grey tin, the reference for Sn, about 0.1 eV per atom too far below white tin, the metal (against the real difference in Mehl et al., arXiv:2010.07168). So a metal's formation energy can be about 0.1 eV too high for each Sn atom, as our fit to measured intermetallics also finds, with a wide scatter. That changes its energy above the hull only where elemental Sn is a competing phase."], "caution": "Some of these results are doubtful; see the notes after them.", "values": {"formation_energy_eV_per_atom": -0.31, "energy_above_hull_meV_per_atom": 60, "cohesive_energy_eV_per_atom": 5.13, "band_gap_eV": 0.0, "states_at_fermi_level_per_eV_per_atom": 0.45, "unenhanced_sommerfeld_coefficient_mJ_per_K2_per_mol_of_atoms": 1.05, "density_g_per_cm3": 15.54, "volume_Å3_per_atom": 15.16, "magnetic_order": "antiferromagnetic", "kind_of_order_is_decided_in_this_method": false, "net_moment_μB_per_formula_unit": 0.0, "formation_energy_with_spin_orbit_eV_per_atom": -0.28, "band_gap_with_spin_orbit_eV": 0.0, "states_at_fermi_level_with_spin_orbit_per_eV_per_atom": 0.41, "dimensions_of_bonding": 3, "is_polar": false, "nearest_neighbours_Å": {"Pt–Ni": 2.75, "Pt–Sn": 2.75}, "neighbours": {"Pt": "4 Ni at 2.75 Å, 4 Sn at 2.75 Å and 4 Pt at 2.83 Å [cuboctahedron]", "Ni": "8 Pt at 2.75 Å and 4 Sn at 2.83 Å [cuboctahedron]", "Sn": "8 Pt at 2.75 Å and 4 Ni at 2.83 Å [cuboctahedron]"}, "lowest_mixture_of_other_formulas": [{"formula": "NiPt", "space_group": "P4/mmm", "share_of_atoms": 0.5, "formation_energy_eV_per_atom": -0.132, "structure_is_from": "the Materials Project"}, {"formula": "PtSn", "space_group": "P6_3/mmc", "share_of_atoms": 0.5, "formation_energy_eV_per_atom": -0.607, "structure_is_from": "the Materials Project"}], "energy_above_that_mixture_meV_per_atom": 60}, "structure": {"cell": {"a": 4.003, "c": 7.567}, "sites": [["Pt", "4d", 0, 0.5, 0.25], ["Ni", "2a", 0, 0, 0], ["Sn", "2b", 0, 0, 0.5]], "relaxed_in": "r²SCAN", "before_relaxation": {"source": "a calculated one from the Alexandria database", "space_group": "I4/mmm", "cell": {"a": 4.036, "c": 7.669}, "sites": [["Pt", "4d", 0, 0.5, 0.25], ["Ni", "2a", 0, 0, 0], ["Sn", "2b", 0, 0, 0.5]]}}, "notes_on_the_results": {"notes": ["Another structure of this formula, one built by analogy with a form of Pt₂NiGe, in space group P4/mmm, lies 40 meV per atom below the crystal. That structure has a formation energy of −0.349 eV per atom and 15.2 Å³ per atom, and is listed with 4 atoms in its primitive cell. On its own mesh of k-points, that structure's gap is zero in r²SCAN.", "The magnetic order is undecided, since the lowest states are too close to rank with confidence. Only some starts reach its moments, and DFT often gives such a metal moments that the real one lacks, so this one's may not be real."]}, "run_times": {"relaxation_and_ground_state": ["The learned potential PET-OMat, first guess at the structure, which DFT may not use (4 atoms): 14 s on 4 vCPUs (AMD EPYC).", "Our DFT code, r²SCAN single point, 8 runs: from 5 s (4 atoms, 600 k-points, light settings) to 46 s (8 atoms, 300 k-points, spin-polarised, light settings) on 4 vCPUs (Intel Xeon), summing to 2.2 min.", "Our DFT code, r²SCAN single point (8 atoms, 1,728 k-points, spin-polarised): 25 s on 16 vCPUs (Intel Xeon).", "Our DFT code, r²SCAN relaxation, 4 runs (4 atoms, 600 k-points, spin-polarised): from 14 s (2 steps) to 17 s (4 steps) on 4 vCPUs (Intel Xeon), summing to 64 s.", "Our DFT code, r²SCAN relaxation (4 atoms, 3,456 k-points, 6 steps): 15 s on 16 vCPUs (Intel Xeon).", "Our DFT code, r²SCAN single point (4 atoms, 600 k-points, spin-polarised, light settings): 17 s on 4 vCPUs (Intel Xeon).", "Our DFT code, r²SCAN single point with band energies (8 atoms, 1,728 k-points, bands at 160 k-points, spin-polarised): 48 s on 16 vCPUs (Intel Xeon).", "Our DFT code, r²SCAN single point with density of states (8 atoms, 144 k-points, 1,152-point k-mesh for the density of states, spin-polarised): 33 s on 4 vCPUs (Intel Xeon).", "Our DFT code, r²SCAN+SOC single point with density of states (8 atoms, 144 k-points, 1,152-point k-mesh for the density of states): 47 s on 16 vCPUs (Intel Xeon).", "Together these used 53 vCPU-minutes."]}}